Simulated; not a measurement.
{"layers_of": "O", "formula": "O", "series": "Only the coverage changes.", "face": "NbSi₂(10-12)", "about": "Part of a network of reactions for the thermal atomic layer deposition of NbSi2 on itself. The slab was cut from the crystal at rev-vdW-DF2's lattice (a = 4.810, c = 6.607 Å), and is 7.6 Å thick, with its lowest 52% of atoms held and Si outermost. In rev-vdW-DF2 it had the lowest surface energy, by only 1 to 3%, of 24 endings of 6 low-index faces that aren't polar, each in its smallest cell, at chemical potentials midway between those of the film's equilibria with its two neighbouring solids. In rev-vdW-DF2's tests of this slab with Cl, CO and an adatom, a finer k-mesh than the energies' moved an energy of adsorption by up to 0.006 eV (0.5%), a wider cell (where the site was the same) by 0.01 eV (1.0%), and more held layers by 0.03 eV (2.5%), where the percentages are of those energies' mean size.", "method": "Plane-wave PAW DFT in our DFT code. rev-vdW-DF2 made the structures and vibrations, from starts that learned potentials proposed, and r²SCAN+rVV10, optB88-vdW and RPBE are single points on those structures. optB88-vdW is close kin to rev-vdW-DF2, so their agreement shows little. RPBE has no dispersion, so it binds large fragments too weakly, to the slab and to each other. A star marks what is adsorbed. Energies are electronic, with no zero-point energy unless they say so. PET-MAD ran with D3 dispersion. The slab is Nb27Si60, with its lowest 45 atoms held, in a cell of 1.53 nm² by 22.5 Å, with a dipole correction. Its k-mesh is 2×2 shifted for structures and 3×3 shifted for energies, which are extrapolated from a Gaussian smearing of 0.2 eV. Each energy had a search for lower electronic states. rev-vdW-DF2's also tested for a magnet, and the other methods have spin only where it found one. Each layer is the lowest that was found with every copy whole and touching the slab, and with no atom of the slab over about 1.8 Å from its site. It has to repeat with the cell, so an order that doesn't fit is missed. Copies may not come within bonding distance, of about 1.25 single bonds, except by metal, Si or B atoms, or as bare P. Nothing here tests a layer against breaking up, or against a compound of the film.", "known_errors": ["Against 9 binding energies of H, O and small molecules on Ru, Rh and Ir, derived from measurements, the mean absolute error was 0.33 eV (29% of the mean size) in rev-vdW-DF2, 0.49 (43%) in r²SCAN+rVV10, 0.33 (29%) in optB88-vdW and 0.29 (25%) in RPBE. In rev-vdW-DF2, all of them were too strong. RPBE's error is mostly that of NH₃ and two alkanes, which it binds too weakly or not at all. In rev-vdW-DF2, 7 differences between them of over 0.2 eV (0.61 on average) were 25% off, and 100% had the right sign. So rev-vdW-DF2 missed our pass mark (0.2 eV and 25%, with differences under 50% off and 85% right in sign). Trends between faces are barely tested. No measured case had a halogen, a precursor or a large ligand, or was on Mo or a compound.", "Against the 7 densest layers seen in vacuum on Ru and Rh, the mean absolute error was 0.10 of a layer (17% of the mean size) in rev-vdW-DF2, 0.14 (23%) in r²SCAN+rVV10, 0.10 (17%) in optB88-vdW and 0.08 (14%) in RPBE. Ours end where one more molecule binds by under 30 kT, partly at assumed temperatures, and Cl's and Br's were 56% and 31% too dense in rev-vdW-DF2, though slow sticking may limit the measured ones. Against 2 measured falls of binding with coverage on Ru, the mean absolute error was 0.18 eV (41% of the mean size) in rev-vdW-DF2, 0.15 (34%) in r²SCAN+rVV10, 0.18 (40%) in optB88-vdW and 0.07 (16%) in RPBE. So rev-vdW-DF2 met our pass mark (20% in the layers, and 0.2 eV and 50% in the falls). No measured case was of a large ligand, or on Mo or a compound.", "For 42 random fragments and faces, a search twice as long from another seed differed by 0.010 eV a copy on average over 216 counts (4% of their mean change with coverage), and 0.24 at worst, where no atom of the slab had moved by over 0.8 Å. Where one had, it was 0.037 eV a copy on average over 69 counts (11% of their mean change with coverage), and 0.23 at worst.", "In 54 random cases with no spin in the narrower cells, VASP's r²SCAN+rVV10 gave the changes in a copy's mean energy with coverage within 0.011 eV of this program's on average (2.4% of their mean size), and 0.05 eV at worst."], "search": "At each count the learned potential PET-MAD began 64 to 96 relaxations, of ordered and random arrangements and of changes to the lowest. Another learned potential also ranked the lowest, with short anneals. DFT relaxed up to 4 of each count, and a lower one may exist.", "reaction": "½ O2(g) → O*", "how_to_read": "A further copy's energy is the mean for those added since the row before. Structures have z from the clean slab's highest atom. Only the last listed copy vibrates, with everything else still, and it needn't be a typical one.", "clean_face_in_rev-vdW-DF2": {"sides_Å": [[14.34, 0.0], [-4.66, 10.7]], "repeats_of_its_smallest_cell": 3, "work_function_eV": 4.98, "highest_atoms_Å": "Si 5.95 6.00 -2.35; Si 2.73 2.43 -2.35; Si 9.18 9.56 -2.35; Si 8.94 4.89 -1.90; Si 5.71 1.33 -1.90; Si -2.18 8.46 -1.90; Si 10.46 1.90 -1.39; Si 2.58 9.04 -1.39; Si -0.65 5.47 -1.39; Nb 6.76 8.52 -1.57; Nb 3.54 4.95 -1.57; Nb 0.31 1.38 -1.57; Nb 6.58 3.77 -1.20; Nb 3.36 0.20 -1.20; Nb 9.81 7.34 -1.20; Nb 7.97 0.89 -0.74; Nb 0.08 8.02 -0.74; Nb 11.19 4.45 -0.74; Si 12.27 0.23 -0.66; Si 4.38 7.36 -0.66; Si 1.15 3.80 -0.66; Si 7.43 6.20 -0.40; Si 4.20 2.64 -0.40; Si -3.68 9.77 -0.40; Si 4.93 9.74 -0.03; Si 1.70 6.17 -0.03; Si 12.81 2.60 -0.03; Si 8.92 3.30 0.00; Si 1.03 10.43 0.00; Si -2.19 6.86 0.00"}, "layers": [{"copies": 1, "per_nm²": 0.7, "each_further_copy_eV": {"rev-vdW-DF2": -3.88, "r²SCAN+rVV10": -3.95, "optB88-vdW": -4.0, "RPBE": -3.34, "range": "0.66 eV, 17% of their mean size (0.12 eV without RPBE)", "signs": "agree"}, "in_rev-vdW-DF2": {"copies_by_their_bonds": {"O to 2 Nb and 1 Si": 1}, "bonds_to_the_slab_Å": {"O–Nb": "2.11 to 2.22", "O–Si": "1.72"}, "mean_bader_charge_e": -1.41, "work_function_eV": 4.93, "largest_move_of_a_slab_atom_Å": 0.78, "the_last_copy's_wavenumbers_cm-1": "301 354 543", "structure_Å": "O -3.17 10.85 -0.07"}}, {"copies": 3, "per_nm²": 2.0, "mean_of_all_copies_eV": {"rev-vdW-DF2": -3.85, "r²SCAN+rVV10": -3.92, "optB88-vdW": -3.98, "RPBE": -3.32}, "in_rev-vdW-DF2": {"copies_by_their_bonds": {"O to 2 Nb and 1 Si": 3}, "bonds_to_the_slab_Å": {"O–Nb": "2.11 to 2.23", "O–Si": "1.70 to 1.71"}, "to_the_nearest_other_copy_Å": "3.19 to 4.88", "mean_bader_charge_e": -1.41, "work_function_eV": 4.84, "largest_move_of_a_slab_atom_Å": 0.9, "the_last_copy's_wavenumbers_cm-1": "299 378 538", "structure_Å": "O 1.47 0.13 -0.10; O 4.73 3.76 -0.04; O 7.73 2.78 0.45"}}, {"copies": 9, "per_nm²": 5.9, "mean_of_all_copies_eV": {"rev-vdW-DF2": -3.8, "r²SCAN+rVV10": -3.91, "optB88-vdW": -3.91, "RPBE": -3.27}, "in_rev-vdW-DF2": {"copies_by_their_bonds": {"O to 1 Nb and 2 Si": 3, "O to 2 Si": 3, "O to 2 Nb and 1 Si": 3}, "bonds_to_the_slab_Å": {"O–Nb": "2.07 to 2.34", "O–Si": "1.66 to 1.75"}, "to_the_nearest_other_copy_Å": "2.59 to 3.14", "mean_bader_charge_e": -1.55, "work_function_eV": 5.01, "largest_move_of_a_slab_atom_Å": 0.99, "the_last_copy_is_bonded": "O to 2 Nb and 1 Si", "the_last_copy's_wavenumbers_cm-1": "318 386 548", "structure_Å": "O 3.44 6.33 0.23; O 1.23 5.14 0.93; O 0.30 2.83 0.16; O 1.56 0.18 -0.09; O 7.97 7.26 -0.08; O 4.56 8.59 0.86; O 6.71 9.91 0.23; O 12.47 1.50 0.84; O -0.13 10.00 0.43"}}, {"copies": 12, "per_nm²": 7.8, "mean_of_all_copies_eV": {"rev-vdW-DF2": -3.77, "r²SCAN+rVV10": -3.9, "optB88-vdW": -3.89, "RPBE": -3.25}, "in_rev-vdW-DF2": {"copies_by_their_bonds": {"O to 2 Si": 4, "O to 2 Nb and 1 Si": 4, "O to 1 Nb and 2 Si": 3, "O to 1 Nb and 1 Si": 1}, "bonds_to_the_slab_Å": {"O–Nb": "2.05 to 2.39", "O–Si": "1.61 to 1.74"}, "to_the_nearest_other_copy_Å": "2.58 to 3.14", "mean_bader_charge_e": -1.53, "work_function_eV": 5.22, "largest_move_of_a_slab_atom_Å": 1.12, "the_last_copy_is_bonded": "O to 2 Nb and 1 Si", "the_last_copy's_wavenumbers_cm-1": "332 381 602", "structure_Å": "O 4.49 8.71 1.20; O 4.81 3.74 -0.10; O 6.63 9.87 0.25; O 3.54 6.43 0.19; O 1.51 0.14 -0.08; O 12.46 1.39 0.84; O 5.91 6.37 1.24; O 0.32 2.78 0.28; O 1.35 5.13 0.85; O 8.05 7.26 -0.08; O 12.26 4.07 1.03; O 7.75 2.76 0.38"}}, {"copies": 18, "per_nm²": 11.7, "mean_of_all_copies_eV": {"rev-vdW-DF2": -3.76, "r²SCAN+rVV10": -3.91, "optB88-vdW": -3.88, "RPBE": -3.25}, "in_rev-vdW-DF2": {"copies_by_their_bonds": {"O to 2 Si": 6, "O to 2 Nb and 1 Si": 6, "O to 1 Nb and 1 Si": 3, "O to 1 Nb and 2 Si": 3}, "bonds_to_the_slab_Å": {"O–Nb": "2.02 to 2.38", "O–Si": "1.62 to 1.69"}, "to_the_nearest_other_copy_Å": "2.59 to 2.72", "mean_bader_charge_e": -1.52, "work_function_eV": 5.6, "largest_move_of_a_slab_atom_Å": 1.16, "the_last_copy_is_bonded": "O to 1 Nb and 2 Si", "the_last_copy's_wavenumbers_cm-1": "301 390 791", "structure_Å": "O 12.53 1.54 1.25; O 4.64 8.67 1.25; O 1.42 5.11 1.25; O -0.20 9.96 0.38; O 10.92 6.39 0.38; O 7.69 2.83 0.38; O 4.88 3.75 -0.09; O -3.01 10.88 -0.09; O 8.10 7.32 -0.09; O 5.99 6.33 1.21; O 2.76 2.76 1.21; O 9.22 9.89 1.21; O 4.49 11.30 0.95; O 1.26 7.73 0.95; O 12.37 4.16 0.95; O 3.60 6.40 0.24; O 0.37 2.83 0.24; O 6.82 9.96 0.24"}}, {"copies": 21, "per_nm²": 13.7, "mean_of_all_copies_eV": {"rev-vdW-DF2": -3.75, "r²SCAN+rVV10": -3.91, "optB88-vdW": -3.86, "RPBE": -3.25}, "in_rev-vdW-DF2": {"copies_by_their_bonds": {"O to 2 Si": 8, "O to 2 Nb and 1 Si": 6, "O to 1 Nb and 2 Si": 4, "O to 1 Nb and 1 Si": 3}, "bonds_to_the_slab_Å": {"O–Nb": "2.06 to 2.55", "O–Si": "1.58 to 1.72"}, "to_the_nearest_other_copy_Å": "2.41 to 2.69", "copies_under_a_slab_atom": 2, "mean_bader_charge_e": -1.53, "work_function_eV": 5.9, "largest_move_of_a_slab_atom_Å": 1.26, "the_last_copy_is_bonded": "O to 2 Nb and 1 Si", "the_last_copy's_wavenumbers_cm-1": "313 362 672", "structure_Å": "O 8.00 7.17 -0.23; O 4.77 3.72 -0.16; O -2.99 10.96 -0.06; O 2.59 2.94 1.18; O -0.74 0.33 0.13; O 5.98 6.41 1.27; O 3.62 6.44 0.13; O 0.21 3.05 0.19; O 6.60 10.09 0.42; O -0.87 7.42 1.16; O 13.02 4.69 1.66; O 2.37 10.87 1.02; O 12.21 2.00 1.18; O 4.50 8.68 1.25; O 1.40 5.34 1.15; O 4.84 1.63 1.46; O 10.15 8.53 0.75; O 8.33 5.09 1.42; O -0.20 9.86 0.43; O 11.14 6.18 0.37; O 7.84 2.75 0.32"}}, {"copies": 24, "per_nm²": 15.6, "mean_of_all_copies_eV": {"rev-vdW-DF2": -3.72, "r²SCAN+rVV10": -3.89, "optB88-vdW": -3.85, "RPBE": -3.21}, "in_rev-vdW-DF2": {"copies_by_their_bonds": {"O to 2 Si": 9, "O to 2 Nb and 1 Si": 6, "O to 1 Nb and 2 Si": 5, "O to 1 Nb and 1 Si": 4}, "bonds_to_the_slab_Å": {"O–Nb": "1.99 to 2.47", "O–Si": "1.57 to 1.76"}, "to_the_nearest_other_copy_Å": "2.31 to 2.69", "copies_under_a_slab_atom": 6, "mean_bader_charge_e": -1.53, "work_function_eV": 5.67, "largest_move_of_a_slab_atom_Å": 1.52, "the_last_copy_is_bonded": "O to 1 Nb and 2 Si", "the_last_copy's_wavenumbers_cm-1": "354 568 728", "structure_Å": "O 9.16 0.64 0.95; O 5.01 1.54 1.46; O -0.18 9.93 0.39; O 7.50 2.76 0.56; O 1.50 7.89 0.85; O 4.64 8.73 1.18; O 4.76 3.62 -0.19; O 3.70 6.38 0.18; O 6.88 10.09 0.28; O -1.16 7.45 0.91; O 10.04 3.72 0.85; O 2.69 2.91 1.24; O 8.20 5.23 2.10; O 1.67 0.41 0.20; O 5.97 6.48 1.36; O 12.43 1.81 1.20; O -2.99 8.90 2.20; O -3.62 8.70 -0.01; O 8.16 7.52 0.18; O 9.14 10.33 1.56; O 0.32 2.96 0.19; O 1.42 5.23 1.18; O 10.80 6.34 0.54; O 7.73 5.03 -0.17"}}, {"copies": 28, "per_nm²": 18.2, "mean_of_all_copies_eV": {"rev-vdW-DF2": -3.65, "r²SCAN+rVV10": -3.83, "optB88-vdW": -3.77, "RPBE": -3.11}, "in_rev-vdW-DF2": {"copies_by_their_bonds": {"O to 2 Si": 9, "O to 1 Nb and 2 Si": 6, "O to 2 Nb and 1 Si": 6, "O to 1 Nb and 1 Si": 4, "O to 2 Nb and 2 Si": 2, "O to 1 Nb and 3 Si": 1}, "bonds_to_the_slab_Å": {"O–Nb": "1.98 to 2.47", "O–Si": "1.57 to 2.19"}, "to_the_nearest_other_copy_Å": "2.31 to 2.70", "copies_under_a_slab_atom": 8, "mean_bader_charge_e": -1.53, "work_function_eV": 5.67, "largest_move_of_a_slab_atom_Å": 1.39, "the_last_copy_is_bonded": "O to 2 Si", "the_last_copy's_wavenumbers_cm-1": "279 610 790", "structure_Å": "O 0.32 3.04 0.28; O -0.86 7.25 1.19; O 1.44 5.47 1.18; O -2.36 8.03 -0.72; O 8.60 4.81 1.77; O -3.08 8.81 1.68; O 2.60 3.06 1.39; O 9.41 0.49 0.79; O 9.26 10.58 1.58; O 1.90 8.05 0.21; O 7.06 9.94 0.26; O 7.98 4.73 -0.45; O 8.23 7.23 -0.01; O 7.41 2.51 0.52; O 1.69 0.33 -0.04; O 9.75 9.20 -0.53; O 3.90 6.30 0.26; O 4.69 3.55 -0.14; O 6.26 6.12 1.27; O 4.71 1.49 1.70; O -0.38 9.80 0.50; O 5.58 0.79 -0.71; O 4.97 8.53 1.33; O 2.26 10.58 1.25; O 10.78 6.40 0.60; O 12.38 4.43 1.02; O 10.04 3.08 -0.01; O 12.29 1.81 1.10"}}, {"copies": 32, "per_nm²": 20.9, "mean_of_all_copies_eV": {"rev-vdW-DF2": -3.58, "r²SCAN+rVV10": -3.75, "optB88-vdW": -3.7, "RPBE": -3.03}, "in_rev-vdW-DF2": {"copies_by_their_bonds": {"O to 2 Si": 10, "O to 1 Nb and 2 Si": 7, "O to 2 Nb and 1 Si": 6, "O to 1 Nb and 1 Si": 6, "O to 2 Nb and 2 Si": 2, "O to 1 Nb and 3 Si": 1}, "bonds_to_the_slab_Å": {"O–Nb": "1.90 to 2.61", "O–Si": "1.57 to 1.97"}, "to_the_nearest_other_copy_Å": "2.32 to 2.72", "copies_under_a_slab_atom": 14, "mean_bader_charge_e": -1.52, "work_function_eV": 5.65, "largest_move_of_a_slab_atom_Å": 1.65, "the_last_copy_is_bonded": "O to 1 Nb and 3 Si", "the_last_copy's_wavenumbers_cm-1": "421 557 582", "structure_Å": "O 11.15 6.75 0.26; O 1.38 0.12 -0.28; O -3.34 9.00 1.63; O 0.81 6.35 -0.46; O 1.74 8.00 1.17; O 5.58 0.89 -0.58; O 3.27 1.71 0.15; O 8.92 10.57 1.05; O -1.41 4.69 0.88; O 8.24 7.15 0.11; O 5.17 1.75 1.99; O 1.49 5.25 1.73; O 7.25 0.14 1.26; O 10.36 4.02 0.67; O 0.58 2.88 0.52; O 6.92 9.46 0.18; O 8.25 4.67 1.77; O 11.72 1.02 -0.83; O 3.57 6.32 0.24; O 12.47 2.04 1.34; O 4.55 10.11 -0.39; O 7.30 2.66 0.41; O 10.70 0.24 1.77; O 4.88 8.27 1.52; O 2.95 3.33 2.01; O 4.79 3.72 0.04; O 9.47 2.01 -0.08; O 6.07 5.93 1.01; O -1.80 8.79 -0.53; O -0.14 10.05 0.94; O -0.86 7.53 1.41; O 8.16 4.66 -0.61"}}, {"copies": 33, "per_nm²": 21.5, "mean_of_all_copies_eV": {"rev-vdW-DF2": -3.55, "r²SCAN+rVV10": -3.73, "optB88-vdW": -3.67, "RPBE": -2.99}, "in_rev-vdW-DF2": {"copies_by_their_bonds": {"O to 2 Si": 11, "O to 2 Nb and 1 Si": 7, "O to 1 Nb and 2 Si": 7, "O to 1 Nb and 1 Si": 5, "O to 2 Nb and 2 Si": 1, "O to 3 Nb and 2 Si": 1, "O to 1 Nb and 3 Si": 1}, "bonds_to_the_slab_Å": {"O–Nb": "1.87 to 2.55", "O–Si": "1.57 to 1.99"}, "to_the_nearest_other_copy_Å": "2.29 to 2.66", "copies_under_a_slab_atom": 13, "mean_bader_charge_e": -1.52, "work_function_eV": 5.77, "largest_move_of_a_slab_atom_Å": 1.65, "the_last_copy_is_bonded": "O to 1 Nb and 2 Si", "the_last_copy's_wavenumbers_cm-1": "301 435 749", "structure_Å": "O 10.88 6.69 0.72; O 1.25 0.17 -0.14; O -3.38 9.11 1.82; O -0.92 6.14 -0.45; O 1.74 8.29 0.45; O 5.39 0.92 -0.65; O 3.07 1.97 -0.47; O 8.81 10.47 1.28; O -1.66 4.67 1.42; O 8.21 7.14 0.06; O 4.53 1.70 1.76; O 1.38 5.79 0.90; O 6.84 0.27 1.39; O 10.36 3.95 0.62; O 0.40 3.17 0.33; O 6.81 9.54 0.16; O 8.38 4.64 1.79; O 11.79 1.08 -0.74; O 3.84 6.26 0.25; O 12.52 1.99 1.47; O 4.23 10.05 0.09; O 7.27 2.69 0.47; O 10.73 0.19 1.93; O 5.12 8.14 1.65; O 2.63 3.58 1.59; O 4.74 3.74 -0.09; O 9.47 1.92 0.03; O 6.20 5.79 0.99; O -2.35 8.54 -0.62; O -0.43 9.98 0.70; O -0.97 7.70 1.52; O 8.25 4.63 -0.62; O 3.17 8.00 -1.39"}}], "denser_layers": "With 34 copies PET-MAD's relaxations left no such layer: two copies came within bonding distance (24 starts); one of the slab's atoms left its site (8 starts). DFT didn't try that count. So the last row is where the search ended, and a real layer may saturate before or after it.", "lower_structures": ["In rev-vdW-DF2, with 33 in the cell, a start in which one of the slab's atoms left its site ended 3.23 eV a cell lower, so that layer is at best metastable."], "doubts": ["Some of these results are doubtful; see the notes after them."], "notes_on_the_results": {"doubts": ["With 3, 9, 12, 18, 21, 24, 28, 32, 33 in the cell, atoms of the slab move by up to 1.6 Å, which the listed structures don't show. So those energies include a lifting of atoms or a rebuilding of the face, which wasn't searched for itself. They can lie several eV a cell above the lowest, so no further copy's energy is listed between such a row and the next."]}, "run_times": ["a search for a fragment's layers with the learned potential PET-MAD (123 atoms): 10,681 s on 16 vCPUs (AMD EPYC).", "anneals by molecular dynamics, and relaxations with a learned potential, and not DFT, 10 runs (88 to 120 atoms): 31 to 110 s each on one shared H100.", "relaxations with a learned potential, and not DFT, 10 runs (88 to 120 atoms): 1 to 3 s each on one shared H100.", "rev-vdW-DF2 relaxation of a slab in our DFT code, 39 runs (87 to 120 atoms): 33 to 438 s each on 16 vCPUs (AMD EPYC, Intel Xeon).", "rev-vdW-DF2 single point on a slab in our DFT code, with a search for lower electronic states, 12 runs (87 to 120 atoms): 16 to 423 s each on 16 vCPUs (AMD EPYC, Intel Xeon).", "r²SCAN+rVV10 single point on a slab in our DFT code, with a search for lower electronic states, 11 runs (87 to 120 atoms): 126 to 265 s each on 16 vCPUs (AMD EPYC).", "optB88-vdW single point on a slab in our DFT code, with a search for lower electronic states, 11 runs (87 to 120 atoms): 36 to 109 s each on 16 vCPUs (AMD EPYC, Intel Xeon).", "RPBE single point on a slab in our DFT code, with a search for lower electronic states, 11 runs (87 to 120 atoms): 31 to 85 s each on 16 vCPUs (AMD EPYC, Intel Xeon).", "rev-vdW-DF2 force constants of an adsorbate by finite differences in our DFT code, 10 runs (88 to 120 atoms): 102 to 239 s each on 16 vCPUs (AMD EPYC)."]}